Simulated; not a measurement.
{"formula": "ScIrO4", "space_group": "P2_1/c", "property": "magnetic ground state among collinear orders", "method": {"name": "r²SCAN", "program": "The DFT code, and the DFT code for spin–orbit coupling, in r²SCAN's locally collinear form", "known_error": "On insulators without a U in our tests, it told rightly whether a magnet has a net moment or is an antiferromagnet in 124 of 135, missed measured ordered moments by 0.4 μB on average, and gave an order to 9 of 22 that really have none. Its competing phases and elements may have used one too. Put on one zero, their energies agreed within 0.13 meV per atom in nine of ten, but about one magnetic run in fifty ended in another state."}, "notes": ["The moments are spins alone, and a site's is that within a sphere whose radius is about 0.4 of its atom's shortest bond. That holds only a third to three quarters of a 4d or 5d ion's spin.", "A label such as O1 counts that element's sites, in the structure's order.", "The values with spin–orbit coupling rest on a further run, with no atom moved and the spins started along c. All the others leave it out.", "The ground state's two gaps alone don't show whether spin–orbit coupling has inverted the bands.", "With spin–orbit coupling a gap in r²SCAN is usually too narrow, unless the bands are inverted, so it needn't be nearer the real one than the gap without.", "The magnetic orders were compared without spin–orbit coupling, which is strong on Ir, and can change which is lowest."], "caution": "Some of these results are doubtful; see the notes after them.", "values": {"magnetic_order": "antiferromagnetic", "kind_of_order_is_decided_in_this_method": true, "net_moment_μB_per_formula_unit": 0.0, "site_moments_μB": {"Ir": [0.68, -0.68], "O1": [0.08, -0.08], "O2": [0.11, -0.11], "O4": [0.3, -0.3]}, "with_spin_orbit": {"sizes_of_spin_moments_μB": {"Ir": 0.56, "O": {"from": 0.02, "to": 0.26}}}, "without_it_on_the_same_k_points": {"sizes_of_spin_moments_μB": {"Ir": 0.69, "O": {"from": 0.01, "to": 0.3}}}, "list_of_orders": [{"order": "the ground state's order (spins opposed in none of the Ir–Ir pairs at 3.53 Å, all at 3.59 Å, all at 5.23 Å and none at 5.74 Å)", "energy_meV_per_magnetic_atom": -42}, {"order": "spins opposed in none of the Ir–Ir pairs at 3.53 Å, all at 3.59 Å, all at 5.23 Å and all at 5.74 Å", "energy_meV_per_magnetic_atom": -37}, {"order": "parallel spins (0.2 to 0.6 μB on Ir)", "energy_meV_per_magnetic_atom": -3.1}, {"order": "spins opposed in none of the Ir–Ir pairs at 3.53 Å, none at 3.59 Å, none at 5.23 Å and all at 5.74 Å (0.4 μB on Ir)", "energy_meV_per_magnetic_atom": -1.2}, {"order": "parallel spins (0.4 μB on Ir)", "energy_meV_per_magnetic_atom": 0}, {"order": "spins opposed in all of the Ir–Ir pairs at 3.53 Å, all at 3.59 Å, none at 5.23 Å and none at 5.74 Å (0.3 μB on Ir)", "energy_meV_per_magnetic_atom": 32}]}, "structure": {"cell": {"a": 7.371, "b": 5.149, "c": 7.178, "beta": 100.23}, "sites": [["Sc", "4e", 0.1594, 0.241, 0.3578], ["Ir", "4e", 0.333, 0.7429, 0.1952], ["O", "4e", 0.0955, 0.5668, 0.1904], ["O", "4e", 0.2017, 0.0574, 0.1034], ["O", "4e", 0.3247, 0.5992, 0.9416], ["O", "4e", 0.4339, 0.0917, 0.8088]], "relaxed_in": "r²SCAN", "starting_structure": "a calculated one from the Alexandria database"}, "ground_state": {"method": "r²SCAN", "program": "The DFT code, and the DFT code for spin–orbit coupling, in r²SCAN's locally collinear form", "energy_above_hull_meV_per_atom": 29}, "notes_on_the_results": {"notes": ["By their coarse meshes of k-points, the list's energies can be several meV off.", "Spins are parallel out to 3.55 Å, and opposed in all of the Ir–Ir pairs at 3.59 Å and in all at 4.76 Å. The spins form alternating (111) layers, 1.8 Å apart.", "This is the lowest state found from 15 collinear starts. The list's distances and energies, per Ir, are from rougher runs with fewer k-points, on the structure relaxed from parallel spins. With the two compared states relaxed and with the full k-points, this state lies 47 meV per Ir below the state that is the list's zero. The list leaves out further states, from +3.3 up.", "Without a U, the gap in r²SCAN of a compound with moments on an open d shell can be several times too narrow.", "By the formula's charges, its Ir has four 5d electrons, and in an octahedron spin–orbit coupling usually leaves such an ion with no moment (J = 0). So the real crystal may well have no moments on Ir, and no order of them. In our tests K₂OsBr₆ and Ba₂YIrO₆ kept their moments even with the coupling, though both are really non-magnetic (Warzanowski et al., doi:10.1103/PhysRevB.108.125120, 2023; and Hammerath et al., arXiv:1707.06027, 2017).", "The two runs' gaps are 0.12 eV with the coupling and 0.26 eV without it. The gap with the coupling is given as it stands, so its difference from the ground state's own gap includes the change of PAW data. The spins' common axis was held where it started, and another may be lower in energy.", "With spin–orbit coupling, Ir's spin density can point many ways within each atom, and r²SCAN has no unique form for that. The run with it takes the locally collinear form, which follows the spin's direction at each point. The gap and Ir's spin can depend strongly on that choice, and on the code. The projected form, which is the DFT code's default and takes only the spin along one axis, tends to give narrower gaps, and the multicollinear form wider ones. None is known to be the most accurate.", "The integral of the spin density's size, whatever its direction, is 1.37 μB per formula unit with the coupling and 1.61 without it."]}}